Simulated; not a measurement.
{"formula": "Zr6C5", "space_group": "P3_112", "property": "relaxed structure and formation energy", "method": {"name": "r²SCAN", "program": "dft", "known_error": "On alloys and other crystals with few anions or none in our tests, it missed measured formation enthalpies by 0.05 eV per atom and volumes by 1.5% on average. Its competing phases and elements may have used any of our builds. Put on one zero, their energies agreed within 0.13 meV per atom in nine of ten, but about one magnetic run in fifty ended in another state."}, "notes": ["A learned potential took the relaxation's first steps, and DFT finished it. No distortion of lower symmetry was looked for, except any that an order of spins or orbitals brings, so the crystal may be unstable against one.", "The hull is built from a list of measured and predicted phases of these elements, in the same method. Most of those were relaxed by a learned potential and then loosely by DFT, which in a few left the potential's cell as it was.", "In our tests the cohesive energies of 22 transition metals missed by 0.4 eV per atom on average, and a compound carries its elements' errors in proportion.", "The states at the Fermi level are averaged over about 0.1 eV.", "A label such as Zr1 counts that element's sites, in the structure's order.", "The formation energy is relative to ω-Zr (lower in r²SCAN than its usual form) and graphite."], "values": {"formation_energy_eV_per_atom": -0.975, "energy_above_hull_meV_per_atom": 0, "cohesive_energy_eV_per_atom": 7.54, "band_gap_eV": 0.0, "states_at_fermi_level_per_eV_per_atom": 0.25, "unenhanced_sommerfeld_coefficient_mJ_per_K2_per_mol_of_atoms": 0.58, "density_g_per_cm3": 6.39, "volume_Å3_per_atom": 14.34, "magnetic_order": "none", "dimensions_of_bonding": 3, "is_polar": false, "nearest_neighbours_Å": {"Zr–C": 2.25}, "neighbours": {"Zr1, Zr2 and Zr3": "5 C at 2.25 to 2.39 Å and 12 Zr at 3.24 to 3.50 Å", "C1, C2, C3, C4 and C5": "6 Zr at 2.25 to 2.39 Å"}, "lowest_mixture_of_other_formulas": [{"formula": "Zr10C9", "space_group": "C2/c", "share_of_atoms": 0.74, "formation_energy_eV_per_atom": -0.987, "structure_is_from": "the Materials Project"}, {"formula": "Zr3C2", "space_group": "Fddd", "share_of_atoms": 0.26, "formation_energy_eV_per_atom": -0.885, "structure_is_from": "OQMD"}], "energy_above_that_mixture_meV_per_atom": -15}, "structure": {"cell": {"a": 5.78, "c": 16.357}, "sites": [["Zr", "6c", 0.0944, 0.2217, 0.4154], ["Zr", "6c", 0.1269, 0.5567, 0.2514], ["Zr", "6c", 0.4293, 0.2076, 0.2542], ["C", "3a", 0.1107, 0.8893, "1/3"], ["C", "3a", 0.4422, 0.5578, "1/3"], ["C", "3a", 0.7792, 0.2208, "1/3"], ["C", "3b", 0.1116, 0.8884, "5/6"], ["C", "3b", 0.445, 0.555, "5/6"]], "relaxed_in": "r²SCAN", "before_relaxation": {"source": "a calculated one from the Open Quantum Materials Database", "space_group": "P3_112", "cell": {"a": 5.788, "c": 16.381}, "sites": [["Zr", "6c", 0.0953, 0.2215, 0.4154], ["Zr", "6c", 0.1261, 0.5568, 0.2514], ["Zr", "6c", 0.4301, 0.2084, 0.2539], ["C", "3a", 0.1108, 0.8892, "1/3"], ["C", "3a", 0.4426, 0.5574, "1/3"], ["C", "3a", 0.7789, 0.2211, "1/3"], ["C", "3b", 0.1114, 0.8886, "5/6"], ["C", "3b", 0.4448, 0.5552, "5/6"]]}}, "notes_on_the_results": {"notes": ["Through its 5 C, each Zr shares edges with 8 Zr, and corners with 9 Zr (Zr–C–Zr 94 to 180°).", "Another structure of this formula, one from Alexandria in space group C2/m, is level with the crystal, and has nearly the same volume.", "No lower state came from starting with parallel spins."]}, "run_times": {"relaxation_and_ground_state": ["The learned potential PET-MAD, first guess at the structure, which DFT may not use (33 atoms): 18 s on 4 vCPUs (AMD EPYC).", "r²SCAN single point, 5 runs (33 atoms): from 12 s (32 k-points, spin-polarised) to 28 s (192 k-points) on 16 vCPUs, summing to 92 s.", "r²SCAN relaxation (33 atoms, 96 k-points, 4 steps): 20 s on 16 vCPUs (AMD EPYC).", "r²SCAN single point with band energies (33 atoms, 96 k-points, bands at 69 k-points): 46 s on 16 vCPUs (AMD EPYC).", "Together these used 43 vCPU-minutes."]}}